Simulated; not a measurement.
{"formula": "HfZr2IrCu2Al3", "space_group": "Amm2", "property": "Mössbauer parameters", "of": {"nucleus": "193Ir"}, "method": {"name": "r²SCAN", "program": "dft", "known_error": "These runs use's own PAW data, which differ from the ground state's."}, "notes": ["Spin–orbit coupling is left out, which can move the gradients at and beside Hf and Ir. In our tests it moved some heavy elements' by next to nothing, and Bi's in Bi₂Se₃ by over half."], "structure": {"cell": {"a": 4.072, "b": 11.272, "c": 6.559}, "sites": [["Hf", "2a", 0, 0, 0], ["Zr", "4d", 0, 0.2099, 0.3726], ["Ir", "2a", 0, 0, 0.5868], ["Cu", "4e", 0.5, 0.1647, 0.0811], ["Al", "2b", 0.5, 0, 0.3365], ["Al", "4e", 0.5, 0.1235, 0.7051]], "relaxed_in": "r²SCAN", "starting_structure": "a calculated one from the Open Quantum Materials Database"}, "values": {"sites": {"Ir": {"isomer_shift_mm_per_s": 1.39, "quadrupole_splitting_mm_per_s": -2.11, "Vzz_1e21_V_per_m2": -13.7, "asymmetry": 0.07, "Vzz_axis": "along a"}}}, "ground_state": {"method": "r²SCAN", "program": "dft", "energy_above_hull_meV_per_atom": 5, "magnetic_order": "none"}, "notes_on_the_results": {"notes": ["The parameters are for atoms at rest. Velocities are for the γ ray of 73 keV. The splitting has the sign of eQVzz, for the ground level's tabulated quadrupole moment Q of +751 mb (Stone, IAEA, INDC(NDS)-0833, 2021).", "By Löwdin's projections in the DFT code, Ir's d orbitals hold 8.09 electrons, and dxy + dx²−y² − (dxz + dyz)/2 − dz² is −0.05, with z along the axis of Vzz. These counts move charge from anions to cations, so they compare only between sites with like neighbours, and to about 0.03 electron. A positive imbalance makes Vzz more positive, but uneven p orbitals, which aren't counted, often outweigh it.", "The isomer shift is against Ir metal, from the density at the nucleus by a straight line that is fitted to the measured shifts of 7 sites. So few sites make the known error itself unsure, and five of them are complex ions, which we calculated in salts of our own choice."]}, "run_times": {"this_property": ["r²SCAN single point with electric field gradients (9 atoms, 2,560 k-points): 4.8 min on 4 vCPUs (Intel Xeon).", "r²SCAN single point with electric field gradients on a coarser k-mesh as a check (9 atoms, 1,300 k-points): 92 s on 4 vCPUs (Intel Xeon).", "r²SCAN single point (9 atoms, 576 k-points): 56 s on 4 vCPUs (AMD EPYC).", "Together these used 29 vCPU-minutes."]}}